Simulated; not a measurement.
{"formula": "MoPd4Pt5", "space_group": "P4/mmm", "property": "plasma frequency and Fermi velocity", "method": {"name": "r²SCAN", "program": "The DFT code and BoltzTraP2 26.3.1", "known_error": "In our tests on 28 metals, its plasma frequencies missed the measured ones by 13% in the median and were mostly too high, most of all in the magnets Fe and FeSn, at 1.7 and 2.6 times the measured."}, "notes": ["BoltzTraP2 interpolated the bands from 5950 irreducible k-points. The sums over the Fermi surface are at 300 K, without spin–orbit coupling. The plasma frequency is Drude's, unscreened. All electrons are taken to have one mean free path λ, which isn't calculated. Correlations that make electrons heavier are left out."], "structure": {"cell": {"a": 2.76, "c": 19.794}, "sites": [["Mo", "1a", 0, 0, 0], ["Pd", "2g", 0, 0, 0.2007], ["Pd", "2g", 0, 0, 0.4009], ["Pt", "1d", 0.5, 0.5, 0.5], ["Pt", "2h", 0.5, 0.5, 0.0964], ["Pt", "2h", 0.5, 0.5, 0.3014]], "relaxed_in": "r²SCAN", "starting_structure": "a calculated one from the Alexandria database"}, "values": {"plasma_frequency_eV": 5.97, "rms_fermi_velocity_1e5_m_per_s": 3.95, "resistivity_times_mean_free_path_1e-16_ohm_m2": 6.44, "lowest_plasma_frequency_eV": 3.68, "highest_plasma_frequency_eV": 6.84, "resistivity_times_mean_free_path_along_best_axis_1e-16_ohm_m2": 4.83, "resistivity_times_mean_free_path_along_worst_axis_1e-16_ohm_m2": 19.3}, "ground_state": {"method": "r²SCAN", "program": "dft", "energy_above_hull_meV_per_atom": 25, "magnetic_order": "none"}, "notes_on_the_results": {"notes": ["The plasma frequency is 6.84 eV in the ab plane and 3.68 along c, with a root mean square of 5.97. On their own k-mesh, these sums have 1.32 states per eV and atom at the Fermi level.", "The resistivity times λ is 4.83 × 10⁻¹⁶ Ω m² in the ab plane and 19.3 along c, with a harmonic mean of 6.44."]}, "run_times": {"this_property": ["r²SCAN single point with band energies (10 atoms, 288 k-points, bands at 77 k-points): 19 s on 4 vCPUs (AMD EPYC).", "r²SCAN single point with band energies, 20 runs (10 atoms, 288 k-points): from 11 s (bands at 320 k-points) to 25 s (bands at 780 k-points) on 16 vCPUs (AMD EPYC), summing to 6.5 min.", "BoltzTraP2, band interpolation and Boltzmann transport, 5 runs (10 atoms, 23 bands): from 10 s (77 irreducible k-points) to 78 s (2,340 irreducible k-points) on 4 vCPUs (AMD EPYC), summing to 2.5 min.", "BoltzTraP2, band interpolation and Boltzmann transport (10 atoms, 23 bands, 5,950 irreducible k-points): 3.9 min on 32 vCPUs (AMD EPYC).", "Together these used 4.0 vCPU-hours."]}}